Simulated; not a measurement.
{"formula": "SrGa12O19", "space_group": "P6_3/mmc", "property": "point defect", "of": {"defect": "O vacancy", "site": ["O", "6h", 0.8177, 0.6354, 0.25]}, "method": {"name": "HSE06 supercell at one k-point, with the atoms held where r²SCAN left them after a search in PBEsol, and corrected for its size", "program": "VASP 6.6.1, with our DFT code for the band gap and the permittivities, and pydefect 0.10.1 for the correction", "known_error": "Seven anion vacancies' levels were 0.5 eV from measured ones on average."}, "notes": ["The remaining notes are on the crystal's structure and ground state.", "The gap in r²SCAN is typically 20 to 30% too narrow, by our tests."], "caution": "Some of these results are doubtful; see the notes after them.", "structure": {"cell": {"a": 5.799, "c": 22.778}, "sites": [["Sr", "2c", "1/3", "2/3", 0.25], ["Ga", "2a", 0, 0, 0], ["Ga", "2b", 0, 0, 0.25], ["Ga", "4f", "1/3", "2/3", 0.5273], ["Ga", "4f", "1/3", "2/3", 0.69], ["Ga", "12k", 0.1681, 0.3362, 0.1095], ["O", "4e", 0, 0, 0.1501], ["O", "4f", "1/3", "2/3", 0.0553], ["O", "6h", 0.8177, 0.6354, 0.25], ["O", "12k", 0.1554, 0.3108, 0.5526], ["O", "12k", 0.4955, 0.991, 0.1502]], "relaxed_in": "r²SCAN", "starting_structure": "a calculated one from the Materials Cloud three-dimensional crystals database, as copied in the data set Massive Atomic Diversity"}, "values": {"host_band_gap_eV": 3.98, "stable_charges": [2, 1, 0], "further_charges_may_be_stable": true, "transition_levels": [{"charges": "+2/+1", "above_valence_band_eV": 2.43, "below_conduction_band_eV": 1.55}, {"charges": "+1/0", "above_valence_band_eV": 2.92, "below_conduction_band_eV": 1.07}]}, "ground_state": {"method": "r²SCAN", "program": "our DFT code", "energy_above_hull_meV_per_atom": 0, "magnetic_order": "none"}, "notes_on_the_results": {"notes": ["By its imaginary polar vibration the perfect crystal would distort at 0 K, and these numbers are for the undistorted form.", "Charges from +2 to 0 were calculated, in a supercell of 192 atoms whose images lie 10.0 Å apart. There, at one mean-value k-point, away from Γ, VASP relaxed eight defect structures with PBEsol, and then, with r²SCAN, the best at each charge that the defect held. A relaxation stops, often at its first step in the second functional, once it is predicted to gain under 4 meV more in the first or 8 meV in the second, and that gain is counted. One that runs out of steps may have up to 50 meV left. The size correction (after Kumagai and Oba) uses a static permittivity taken as 14 to 131 by axis. In our DFT code's perturbation theory with r²SCAN a polar vibration is imaginary, at 44i cm⁻¹, so the crystal has no static permittivity of its own, and that vibration is taken as real and very soft. Of three sites it is on the one that is lowest at a charge of +2, by 0.08 and 2.13 eV in PBEsol. Its other charges were started only there, and on another site its levels may differ. Of the five sites that O has, only three were calculated.", "VASP then ran HSE06 on three of the defect's structures and on the perfect cell, with the atoms held. Those are the states that were stable in r²SCAN or might become so, and the hybrid hasn't tested any other charge. The valence-band top is the perfect cell's highest level, moved by r²SCAN's step from its k-point to the true top, and the gap of 4.0 eV is HSE06's by our DFT code.", "As the Fermi level rises through the gap, the defect's charge goes from +2 to +1, then 0. (+2/+1) lies 2.43 eV above the valence-band top and 1.55 eV below the conduction-band bottom. (+1/0) lies 2.92 eV above the valence-band top and 1.07 eV below the conduction-band bottom. No negative state was found to be stable in the gap.", "Counting from the valence-band top, the study from r²SCAN's energies, in the same gap, has (+2/+1) at 2.37 eV; (+1/0) at 2.95 eV.", "At a charge of +2, its 3 nearest Ga (at first 1.83 to 2.04 Å away) move about 0.25 Å outwards. At a charge of +1, with one unpaired electron and 48% of the atoms' spin on one Ga, its 3 nearest Ga (at first 1.83 to 2.04 Å away) move about 0.1 Å outwards. At a charge of 0, its 3 nearest Ga (at first 1.83 to 2.04 Å away) move by up to 0.1 Å outwards and 0.3 Å inwards.", "No run was made at a negative charge, since the search stops where PBEsol shows no level of the defect's own for more electrons, so such a state isn't ruled out.", "HSE06 often makes so wide a gap too narrow, by a few tenths of an eV or, in the widest, by over 2 eV, so levels may lie further from one edge or both than is given, and one just inside the true gap may be missed."]}, "run_times": {"this_property": ["Our DFT code, r²SCAN single point (64 atoms, 16 k-points): 18 s on 4 vCPUs (Intel Xeon 6975P-C).", "Our DFT code, HSE06 single point with band energies (64 atoms, 16 k-points, bands at 1 k-point): 2.9 min on 32 vCPUs (AMD EPYC).", "Our DFT code, r²SCAN single point with band energies (64 atoms, 50 k-points, bands at 4 k-points): 19 s on 16 vCPUs (AMD EPYC).", "Our DFT code, r²SCAN DFPT Γ-point phonons, permittivity and Born charges with their ground state (64 atoms, 50 k-points, further k-points of its own for the field's response): 7.6 min on 16 vCPUs (AMD EPYC).", "pydefect, finite-size charge corrections, 10 runs: 4 to 8 s each on 4 vCPUs (AMD EPYC), summing to 64 s.", "Its runs, timed or not, include those on the perfect crystal, and the semilocal search for the defect's structures."]}}